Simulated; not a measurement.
{"formula": "Y3ScIr4", "space_group": "P4/mmm", "property": "optical response and colour of a metal", "method": {"name": "r²SCAN", "program": "dft", "known_error": "In our tests on 21 metals, its reflectance near 633 nm missed the measured one by 4 percentage points in the median, but by 19 to 28 in copper, TiN and AuAl₂, and in an earlier test by 38 in VN."}, "notes": ["The spectrum is that of independent particles, without local fields or spin–orbit coupling. The free electrons' damping isn't calculated, but taken as 0.1 eV. The transitions between bands are smeared by 0.1 eV, and their lifetimes, which would smooth peaks and dips, are left out.", "A reflectance is a flat surface's at normal incidence, and the colour is that of its mirror reflection in daylight. They and ε are means over polarisations. The film is free-standing and has that mean ε, and the sunlight is AM1.5G. The sphere is far smaller than the wavelength, and a value for a range is a mean over photon energy. The dip is the lowest clear local minimum from 390 to 750 nm, and its place is only rough.", "The lowest plasmon is taken as the first energy at which ε₁ rises through zero with an ε₂ under 2, or under 5 if that zero is sharp. The strongest peak of energy loss can lie far higher. Over 8 eV ε₁ often grazes zero, so the plasmon can be many eV wide, and another zero could have counted. Its energy hasn't been tested against measurement."], "structure": {"cell": {"a": 3.311, "c": 13.895}, "sites": [["Y", "1a", 0, 0, 0], ["Y", "2g", 0, 0, 0.2565], ["Sc", "1b", 0, 0, 0.5], ["Ir", "2h", 0.5, 0.5, 0.1289], ["Ir", "2h", 0.5, 0.5, 0.3884]], "relaxed_in": "r²SCAN", "starting_structure": "a calculated one from the Alexandria database"}, "values": {"unscreened_plasma_energy_of_free_electrons_eV": 5.34, "least_unscreened_plasma_energy_over_polarisations_eV": 4.79, "polarisation_of_plasmon_and_onset": "along c", "lowest_plasmon_eV": 11.65, "interband_onset_eV": null, "reflectance_percent": {"450 nm": 31, "550 nm": 53, "633 nm": 66, "650 nm": 67}, "permittivity_at_633_nm": {"ε1": -9.5, "ε2": 11}, "dip_in_reflectance": {"wavelength_nm": 410, "reflectance_percent": 31}, "interband_ε2": {"0.5 eV": 80, "0.75 eV": 72, "1 eV": 44, "1.25 eV": 28, "1.5 eV": 18, "2 eV": 9.8, "3 eV": 7.2, "5 eV": 13}, "plasmonic_quality_−ε1/ε2_at_633_nm": 0.88, "colour_CIELAB": {"L*": 78, "a*": 5, "b*": 25, "C*": 26}, "sunlight_absorbed_by_an_opaque_piece_percent": 36, "daylight_through_a_10_nm_film_percent": 45, "width_of_hyperbolic_range_eV": 0.0, "absorption_of_a_small_sphere_in_water_um2_per_um3": {"400 to 700 nm": 24, "700 to 1350 nm": 4.2}, "mean_interband_ε2_from_800_to_2500_nm": 48}, "ground_state": {"method": "r²SCAN", "program": "dft", "energy_above_hull_meV_per_atom": 20, "magnetic_order": "none"}, "notes_on_the_results": {"notes": ["The free electrons' plasma energy is 5.34 eV (4.8 across c and 6.3 along c). The plasmon is given for light polarised along c, where the crystal conducts best. That polarisation's ε₁ first rises through zero at 2.56 eV, but with an ε₂ of 5.1 that is too damped to count as a plasmon. The lowest zero that is sharp, or has little loss, is the plasmon at 11.65 eV.", "Up to 8 eV, the mean ε₂ of the transitions between bands has local peaks of 83 at 0.6 eV and 16 at 4.6 eV. For light polarised along c, the ε₂ of the transitions between bands is already over 1 at 0.3 eV, the lowest energy that is looked at, so no onset is given. A clear window, in which it stays under 1 just above the plasmon, is looked for only where the plasmon lies under 5 eV.", "Between 0.5 and 5 eV, a small sphere of it in water absorbs with its most prominent peak at 2.39 eV, where its cross-section for each volume is 37 μm² per μm³ and ε is −2.8 + 5.8i for the polarisation that absorbs most. The sphere's plasmon needs ε₁ near −3.5 and a small ε₂."]}, "run_times": {"this_property": ["r²SCAN single point with independent-particle optics (8 atoms, 392 k-points, 142 bands, k·p interpolation between the k-points): 1.9 min on 4 vCPUs (AMD EPYC)."]}}